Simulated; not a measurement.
{"reaction": "[Rh(H₂O)₆]³⁺ + C₂O₄²⁻ ⇌ [Rh(C₂O₄)(H₂O)₄]⁺ + 2 H₂O", "what": "Binding of C₂O₄²⁻, to give Rh(III) with 1 × oxalate, at a net charge of +1", "ligand": {"name": "oxalate", "as_a_neutral_molecule": "C₂H₂O₄", "SMILES_without_its_movable_protons,_and_with_its_donors_numbered": "[O-:1]C(=[O:2])C([O-:3])=[O:4]"}, "about": "An equilibrium in water at 25 °C and infinite dilution, of the sort that decides what wet etches, cleans and polishes dissolve and keep in solution. A complex here has one central atom, and is given in its lowest form found, with whatever number of bound waters that has. Ions and ligands are crossed to fill series, so many of these species would really precipitate, polymerise or react further, or form too slowly to be seen, and none of that is considered.", "series": ["Binding of C₂O₄²⁻, to give M(III) with 1 × oxalate, at a net charge of +1", "Binding of L, with a charge of −2, to give Rh(III) with 1 × L, at a net charge of +1", "Binding of C₂O₄²⁻, to give Rh(III) with n × oxalate, at a net charge of +3 − 2n"], "method": {"solvent": "There are two models of the water, both inside a continuum. The fuller one gives each solute 12 explicit outer waters, beyond any that are bound to its centre. The other has no outer waters. The continuum has no hydrogen bonds, and hydrates small or highly charged ions too weakly, so without outer waters a reaction that neutralises charge is often too favourable by many powers of ten.", "structures": "The learned potential OrbMol-v2, with a cheap continuum and corrections from DFT, searched the number of bound waters, the donors, the protons' places, the shape and the conformation. The lowest forms were then relaxed in B3LYP-D4 by PySCF, in C-PCM water with SMD's radii, with def2-SVP on H to F, def2-TZVP on heavier atoms (less the main groups' f functions), and diffuse functions on N, chalcogens and halogens. They were ranked by their free energy in ωB97M-V, the main method, less 8 kJ/mol for each bound water, which is our estimate of its gain from outer waters. The lowest was given outer waters, as were any close second and any likely form with one or two more bound waters, which may last only among outer ones. The lowest of those was then taken, by that method and the potential's vibrations, or by DFT's own where those were in doubt. It's used in every method. The model with no outer waters uses the form from which that cluster was begun, which needn't be its own lowest. Except under its clusters, a species is described below as it is with no outer waters.", "outer_waters": "The learned potential searched about 250 arrangements of the outer waters on that form, and B3LYP-D4 relaxed the whole of the likeliest cluster in which the solute keeps its protons and ligands. Its vibrations are from one-sided differences of DFT's forces, less the potential's estimate of their anharmonic error. A solute X has the chemical potential of X(H₂O)₁₂, less that of (H₂O)₁₂ at a twelfth of the liquid's concentration. One minimum so stands for the liquid's many arrangements. Bound waters may come off as it relaxes, which leaves more than 12 outer ones, and those further ones are subtracted at water's own chemical potential. The solute's conformation isn't searched again among the waters, so it may keep an inner hydrogen bond that they would really open. A free ligand, or an ion with only water's ligands, usually has the mean of two or three independent searches. Any CCSD(T) value with outer waters is ωB97M-V's, plus what CCSD(T) changes in the reaction without them, in which each proton is for this counted as H₃O⁺ less H₂O. There is none if a species has another form among the waters.", "free_energies": "All methods share the terms for nuclear motion: a rigid rotor with B3LYP-D4's unscaled harmonic vibrations, from differences of its forces, with Grimme's free-rotor entropy for modes under about 100 cm⁻¹. Small imaginary wavenumbers, which waters' nearly free turns often give, count as real. The terms include the spin's multiplicity and the symmetry number, which for a complex and its clusters is that of its donors on the nearest ideal polyhedron, halved if it's chiral and its ligand isn't. A linear complex has the whole molecule's, if that is larger. Other forms, conformers and orbital degeneracy aren't counted. Solutes are at 1 mol/L, and water is the pure liquid.", "energies": "Final energies are single points by PySCF, in the def2-TZVPD basis with density fitting, in SMD's continuum of water at 25 °C, with SMD18's radii for Br and I and at least 2 Å for each metal. Elements past Kr have def2's scalar-relativistic core potentials, and there is no other relativity, no spin–orbit coupling and no counterpoise correction. The second continuum is C-PCM, with 1.2 times the van der Waals radii (1.32 Å for H, and at least 2.4 Å for metals) and no surface tensions. The values in a vacuum are on the same structures. There most ions with two or more negative charges don't bind their last electrons, which only the basis holds in. CCSD(T) is a composite estimate of its basis limit in a vacuum, with ωB97M-V's solvation energy added: Hartree–Fock in quadruple zeta, MP2's correlation extrapolated from triple and quadruple zeta (both by PySCF), and Psi4's DLPNO-CCSD(T) less its local MP2 in triple zeta, with its normal cut-offs, but for a tight one on pairs and looser ones on triples. The bases are jun-cc-pV(n+d)Z for H, B to F and Al to Cl, cc-pwCVnZ for the d block, and aug-cc-pwCVnZ less its highest diffuse shell for the heavier p block, with core potentials from Cu on. The d block's outer cores and the heavier p block's d shells are correlated, and other cores are frozen. On 14 small reactions of ours, the local approximation was 0.014 eV (0.6% of their mean size) from canonical CCSD(T) on average, and at most 0.04 eV (3%), and bound every complex a little too weakly.", "water": "With outer waters, a water molecule's chemical potential is the step from (H₂O)₁₂ to (H₂O)₁₃, by the means of about 16 searches of each. Without them, it's that of one molecule in the continuum, at 55.34 mol/L.", "properties": "Charges, spins and Wiberg's bond orders are of ωB97M-V's orbitals in SMD, in intrinsic atomic orbitals that are built on the free atoms' Hartree–Fock orbitals. The frontier levels are that calculation's too, where the lowest empty one is often a diffuse state, and the dipole is about the centre of mass.", "tests": "Of 464 species that were searched again with twice the starts, 13 came out over 14 kJ/mol lower with outer waters, which is 2.5 powers of ten in a constant, and 13 as much higher. The largest fall was 25 kJ/mol. Of 925 searches of outer waters on ions that had several, 1 ended over 25 kJ/mol above their middle one, or the lower of two. Such a stray is left out, but wouldn't be noticed in a complex with a ligand, which nearly always has only one. In 189 reactions with no outer waters, ωB97M-V/def2-QZVPPD was 2.9 kJ/mol from the main method on average (4.2% of their free energies' mean size). In 189 reactions with no outer waters, ωB97M-V by Psi4 was 0.9 kJ/mol from the main method on average (1.3% of their free energies' mean size).", "runs": "The runs below include those on rival forms, whose warnings needn't apply to the forms that are used."}, "results": [{"model": "with 12 outer waters", "equation": "[Rh(H₂O)₆]³⁺ + C₂O₄²⁻ ⇌ [Rh(C₂O₄)(H₂O)₄]⁺ + 2 H₂O", "known_error": "Against 553 binding constants that were measured, or follow from measured constants, ωB97M-V's values with 12 outer waters were 2.5 powers of ten off on average (50% of their mean size), with a mean error of +1.8. The other methods' average misses were: PBE0-D3(BJ) 3.3, r²SCAN-D4 2.9, CCSD(T) 2.5 (on 131). Between like-charged cases that differ only in the ion or the ligand, the 2741 changes were off by 67% of their measured mean size, and 92% of the 1754 of a power of ten or more had the right sign. Within one oxidation state, the 2708 changes were off by 67% of their measured mean size, and 92% of the 1736 of a power of ten or more had the right sign. The check of ωB97M-V, whose marks were 2 powers of ten, 50% and 85%, was missed. For the 172 with a ligand that we class, like this one, as binding by two donors, the mean error was +2.3, with a standard deviation of 1.8. For the 22 with this case's charges, the mean error was +1.6, with a standard deviation of 1.7. For the 9 with this ligand, the mean error was +1.9, with a standard deviation of 1.5. Too few have this ion to give an error for those.", "scatter": "Independent searches of one solute's outer waters scatter by about 6 kJ/mol, which here is a standard deviation of about 1.3 in the value.", "log₁₀ K of binding": {"ωB97M-V": 14.8, "PBE0-D3(BJ)": 15.5, "r²SCAN-D4": 16.2, "CCSD(T)": 20.2}, "agreement": "The 4 methods agree in sign, and span 5.4, or 36% of ωB97M-V's value. They share the structures and the model of the water, whose errors aren't in that spread."}, {"model": "with no outer waters", "equation": "[Rh(H₂O)₆]³⁺ + C₂O₄²⁻ ⇌ [Rh(C₂O₄)(H₂O)₄]⁺ + 2 H₂O", "known_error": "Against 553 binding constants that were measured, or follow from measured constants, ωB97M-V's values with no outer waters were 9.3 powers of ten off on average (185% of their mean size), with a mean error of +9.3. The other methods' average misses were: PBE0-D3(BJ) 10.0, r²SCAN-D4 10.1, LC-ωPBE-D3(BJ) 10.4, CCSD(T) 9.1 (on 188). Between like-charged cases that differ only in the ion or the ligand, the 2741 changes were off by 121% of their measured mean size, and 93% of the 1754 of a power of ten or more had the right sign. Within one oxidation state, the 2708 changes were off by 120% of their measured mean size, and 93% of the 1736 of a power of ten or more had the right sign. The check of ωB97M-V, whose marks were 2 powers of ten, 50% and 85%, was missed. For the 172 with a ligand that we class, like this one, as binding by two donors, the mean error was +9.8, with a standard deviation of 4.6. For the 22 with this case's charges, the mean error was +14.4, with a standard deviation of 6.3. For the 9 with this ligand, the mean error was +8.8, with a standard deviation of 1.9. Too few have this ion to give an error for those.", "log₁₀ K of binding": {"ωB97M-V": 27.9, "PBE0-D3(BJ)": 28.8, "r²SCAN-D4": 30.2, "LC-ωPBE-D3(BJ)": 28.2, "CCSD(T)": 33.3}, "agreement": "The 5 methods agree in sign, and span 5.4, or 19% of ωB97M-V's value. They share the structures and the model of the water, whose errors aren't in that spread.", "in_another_continuum": {"ωB97M-V in C-PCM": 42.7}}], "free_energy's_parts_kJ_per_mol": {"ωB97M-V energy in a vacuum": -2546.4, "ωB97M-V SMD solvation": 2410.3, "B3LYP-D4 nuclear motion, with spin and symmetry": -23.4, "total with no outer waters": -159.5, "ωB97M-V change to the model with outer waters": 75.2, "total with 12 outer waters": -84.3}, "species": [{"species": "[Rh(H₂O)₆]³⁺", "spin": "singlet", "spins_tried": ["singlet"], "coordination_number": 6, "shape": "octahedral", "bonds_to_the_centre": [{"donor": "H₂O", "B3LYP-D4_lengths_Å": [2.039, 2.039, 2.04, 2.04, 2.041, 2.042], "ωB97M-V_bond_orders": [0.37, 0.37, 0.37, 0.37, 0.37, 0.37]}], "ωB97M-V_charges_e": {"Rh": 1.47, "H₂O, on average": 0.26}, "most_positive_proton": {"on": "O", "ωB97M-V_charge_e": 0.458, "B3LYP-D4_bond_length_Å": 0.976}, "ωB97M-V_levels_eV": {"highest filled": -11.937, "lowest empty": -0.807}, "ωB97M-V_dipole_D": 5.54, "ωB97M-V_SMD_solvation_energy_kJ_per_mol": -2022.3, "CCSD_T1_diagnostic": 0.0169, "B3LYP-D4_zero_point_energy_kJ_per_mol": 412.5, "symmetry_number": 24, "searched": {"relaxations by the learned potential": 264, "constitutions ranked by DFT": 4, "forms that DFT began to relax": 5}, "its_clusters_with_outer_waters": [{"hydrogen_bonds_given_to_the_outer_waters": 12, "hydrogen_bonds_taken_from_them": 3, "ωB97M-V_charge_on_them_e": 1.0, "B3LYP-D4_bonds_to_the_centre_Å": {"H₂O": [2.039, 2.041, 2.051, 2.056, 2.058, 2.059]}, "ωB97M-V_chemical_potential_less_that_with_no_outer_waters_kJ_per_mol": -100.4}, {"hydrogen_bonds_given_to_the_outer_waters": 12, "hydrogen_bonds_taken_from_them": 4, "ωB97M-V_charge_on_them_e": 0.99, "B3LYP-D4_bonds_to_the_centre_Å": {"H₂O": [2.039, 2.042, 2.045, 2.051, 2.061, 2.067]}, "ωB97M-V_chemical_potential_less_that_with_no_outer_waters_kJ_per_mol": -102.0}, {"hydrogen_bonds_given_to_the_outer_waters": 12, "hydrogen_bonds_taken_from_them": 3, "ωB97M-V_charge_on_them_e": 1.0, "B3LYP-D4_bonds_to_the_centre_Å": {"H₂O": [2.043, 2.046, 2.048, 2.051, 2.059, 2.06]}, "ωB97M-V_chemical_potential_less_that_with_no_outer_waters_kJ_per_mol": -105.0}]}, {"species": "C₂O₄²⁻", "spin": "singlet", "ωB97M-V_most_negative_donor's_charge_e": -0.78, "ωB97M-V_levels_eV": {"highest filled": -8.676, "lowest empty": 1.176}, "ωB97M-V_dipole_D": 0.0, "ωB97M-V_SMD_solvation_energy_kJ_per_mol": -932.7, "CCSD_T1_diagnostic": 0.0196, "B3LYP-D4_zero_point_energy_kJ_per_mol": 61.3, "symmetry_number": 4, "searched": {"relaxations by the learned potential": 176, "constitutions ranked by DFT": 1, "forms that DFT began to relax": 2}, "its_clusters_with_outer_waters": [{"hydrogen_bonds_given_to_the_outer_waters": 0, "hydrogen_bonds_taken_from_them": 8, "ωB97M-V_charge_on_them_e": -0.58, "ωB97M-V_chemical_potential_less_that_with_no_outer_waters_kJ_per_mol": -24.8}, {"hydrogen_bonds_given_to_the_outer_waters": 0, "hydrogen_bonds_taken_from_them": 8, "ωB97M-V_charge_on_them_e": -0.53, "ωB97M-V_chemical_potential_less_that_with_no_outer_waters_kJ_per_mol": -19.6}, {"hydrogen_bonds_given_to_the_outer_waters": 0, "hydrogen_bonds_taken_from_them": 8, "ωB97M-V_charge_on_them_e": -0.59, "ωB97M-V_chemical_potential_less_that_with_no_outer_waters_kJ_per_mol": -25.5}]}, {"species": "[Rh(C₂O₄)(H₂O)₄]⁺", "spin": "singlet", "spins_tried": ["singlet"], "coordination_number": 6, "shape": "octahedral", "opposite_each_other": ["H₂O and H₂O", "H₂O and carboxyl O of C₂O₄", "H₂O and carboxyl O of C₂O₄"], "bonds_to_the_centre": [{"donor": "carboxyl O of C₂O₄", "B3LYP-D4_lengths_Å": [1.991, 1.991], "ωB97M-V_bond_orders": [0.47, 0.47]}, {"donor": "H₂O", "B3LYP-D4_lengths_Å": [2.049, 2.05, 2.088, 2.09], "ωB97M-V_bond_orders": [0.35, 0.35, 0.29, 0.29]}], "ωB97M-V_charges_e": {"Rh": 1.39, "C₂O₄": -1.27, "H₂O, on average": 0.22}, "most_positive_proton": {"on": "O", "ωB97M-V_charge_e": 0.452, "B3LYP-D4_bond_length_Å": 0.975}, "ωB97M-V_levels_eV": {"highest filled": -10.214, "lowest empty": -0.214}, "ωB97M-V_dipole_D": 19.84, "ωB97M-V_SMD_solvation_energy_kJ_per_mol": -483.1, "CCSD_T1_diagnostic": 0.0216, "B3LYP-D4_zero_point_energy_kJ_per_mol": 344.1, "symmetry_number": 2, "searched": {"relaxations by the learned potential": 220, "constitutions ranked by DFT": 14, "forms that DFT began to relax": 7}, "B3LYP-D4_harmonic_wavenumbers_cm⁻¹": "37 69 79 83 110 140 166 170 180 203 207 219 234 264 322 349 396 420 430 459 465 473 575 598 640 644 683 702 787 799 813 825 842 866 908 1272 1382 1599 1602 1606 1607 1716 1738 3686 3692 3704 3708 3756 3760 3774 3777", "B3LYP-D4_atoms_Å": "Rh 0.000 0.000 0.000; O -0.252 1.908 -0.507; C 0.711 2.381 -1.241; O 0.755 3.525 -1.664; C 1.850 1.363 -1.560; O 1.683 0.180 -1.048; O 2.810 1.689 -2.240; O -1.760 -0.086 1.120; O 0.285 -2.014 0.481; O 1.000 0.527 1.710; O -1.009 -0.599 -1.680; H 0.681 -2.136 1.363; H 1.897 0.865 1.525; H -1.541 0.124 -2.063; H -2.379 0.632 0.896; H 0.887 -2.464 -0.139; H 0.548 1.233 2.208; H -2.258 -0.913 0.985; H -0.400 -0.875 -2.389", "its_clusters_with_outer_waters": [{"hydrogen_bonds_given_to_the_outer_waters": 8, "hydrogen_bonds_taken_from_them": 4, "ωB97M-V_charge_on_them_e": 0.58, "B3LYP-D4_bonds_to_the_centre_Å": {"carboxyl O of C₂O₄": [1.998, 2.016], "H₂O": [2.035, 2.049, 2.062, 2.078]}, "ωB97M-V_chemical_potential_less_that_with_no_outer_waters_kJ_per_mol": -68.7}], "the_first_cluster's_B3LYP-D4_atoms_Å": "Rh 0.000 0.000 0.000; O -0.446 1.936 -0.211; C 0.445 2.624 -0.832; O 0.385 3.843 -0.987; C 1.631 1.790 -1.394; O 1.611 0.539 -1.085; O 2.491 2.319 -2.097; O -1.681 -0.419 1.148; O 0.470 -2.004 0.121; O 0.964 0.439 1.737; O -1.047 -0.454 -1.702; H 0.960 -2.275 0.944; H 1.925 0.162 1.734; H -1.797 0.217 -1.822; H -2.239 0.412 1.199; H 1.006 -2.297 -0.676; H 0.902 1.405 2.005; H -2.230 -1.105 0.679; H -0.476 -0.489 -2.521; O -3.098 1.171 -1.730; H -3.109 1.485 -0.800; H -3.851 0.536 -1.780; O -3.050 1.861 1.045; H -3.875 1.999 1.534; H -2.514 2.679 1.172; O 1.575 -2.657 2.476; H 1.673 -3.600 2.676; H 0.777 -2.344 2.977; O 3.369 -0.652 1.869; H 2.914 -1.491 2.111; H 3.757 -0.816 0.996; O -2.896 -2.170 -0.488; H -2.806 -3.124 -0.339; H -2.201 -1.928 -1.134; O 0.755 2.942 2.550; H -0.048 3.391 2.196; H 0.670 2.983 3.515; O 2.665 0.754 -4.412; H 3.467 0.211 -4.463; H 2.782 1.306 -3.608; O 0.567 -0.842 -3.771; H 1.311 -0.238 -4.038; H 0.166 -1.158 -4.594; O -5.002 -0.846 -1.730; H -4.382 -1.430 -1.238; H -5.738 -0.687 -1.119; O -1.434 4.139 1.304; H -0.970 4.265 0.451; H -1.752 5.016 1.569; O -0.696 -1.607 3.543; H -1.089 -1.177 2.753; H -1.361 -2.247 3.839; O 1.771 -2.659 -2.076; H 1.345 -2.081 -2.755; H 1.601 -3.567 -2.368"}], "run_times": ["a search by a learned potential (OrbMol-v2, with a cheap continuum), with single points by B3LYP-D4 in C-PCM water in PySCF, 3 runs (3 to 19 atoms): 18 to 146 s each on 8 vCPUs (AMD EPYC).", "relaxation of the likeliest forms by B3LYP-D4 in C-PCM water, in PySCF, 2 runs (19 to 22 atoms): 352 to 1,236 s each on 8 vCPUs (AMD EPYC).", "a search by a learned potential (OrbMol-v2, with a cheap continuum), with single points and forces by B3LYP-D4 in C-PCM water in PySCF (19 atoms): 122 s on 8 vCPUs (AMD EPYC).", "relaxation of the likeliest forms by B3LYP-D4 in C-PCM water, in PySCF, 2 runs (3 to 6 atoms): 17 to 27 s each on 4 vCPUs (AMD EPYC).", "vibrations by B3LYP-D4 in C-PCM water, in PySCF, 2 runs (3 to 6 atoms): 5 to 36 s each on 4 vCPUs (AMD EPYC).", "def2-TZVPD single points in PySCF, in four functionals in SMD water, and in ωB97M-V also in C-PCM and a vacuum, 9 runs (3 to 19 atoms): 11 to 1,101 s each on 4 vCPUs (AMD EPYC, Intel Xeon).", "vibrations by B3LYP-D4 in C-PCM water, in PySCF, 2 runs (19 atoms): 204 to 478 s each on 16 vCPUs (AMD EPYC).", "a search of outer waters by a learned potential (OrbMol-v2, with a cheap continuum), 7 runs (42 to 55 atoms): 415 to 1,033 s each on 32 vCPUs (AMD EPYC, Intel Xeon).", "relaxation with outer waters by B3LYP-D4 in C-PCM water, in PySCF, 7 runs (42 to 55 atoms): 591 to 2,362 s each on 16 vCPUs (AMD EPYC, Intel Xeon).", "vibrations with outer waters by B3LYP-D4 in C-PCM water, in PySCF, 12 runs (42 to 55 atoms): 1,328 to 2,709 s each on 32 vCPUs (AMD EPYC, Intel Xeon).", "def2-TZVPD single points in PySCF, in three functionals in SMD water, 6 runs (42 to 55 atoms): 539 to 1,508 s each on 16 vCPUs (AMD EPYC).", "a search by a learned potential (OrbMol-v2, with a cheap continuum), with single points and forces by B3LYP-D4 in C-PCM water in PySCF (22 atoms): 484 s on 16 vCPUs (AMD EPYC).", "def2-TZVPD single points in PySCF, in three functionals in SMD water (55 atoms): 722 s on 32 vCPUs (AMD EPYC)."]}